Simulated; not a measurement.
{"formula": "Pt3Cu2Au", "space_group": "Fddd", "property": "orbital make-up of the electronic states", "method": {"name": "r²SCAN, with Löwdin's projections of the states", "program": "our DFT code", "known_error": "In our tests on 61 crystals, our DFT code and VASP agreed within 0.05 eV on a centre and 1 point on a share nine times in ten, but another choice of orbitals often changes a share by 10 to 60% of itself, and typically moves a centre by 0.1 eV, or by 0.3 for an early metal's d and 0.7 for a metal's p."}, "notes": ["Our DFT code projects the states on free atoms' orbitals, made orthogonal by Löwdin's method, and our own script averages over energy, so counts and shares are approximate.", "A shell's centre is the mean energy of the middle 80% of its filled states, over all its element's atoms, and its marks are the means around their 10% and 90% points. Its count includes its share of the bonds, so a formally empty shell has one too.", "Energies are from the Fermi level, and states are counted down to −12 eV. A shell may have gaps between its marks, so its centre is a mean and needn't be a level. Weight in a distant band can pull a mark far out, and the centre too.", "Densities of states are of both spins, and are converged to about 5%, except beside narrow peaks and in dips. Those at the Fermi level are averaged over about 0.1 eV, so beside a steep edge they take in its tail.", "The rest of the states lies in shells that aren't named, such as most elements' outer s, or in no orbital, as between the atoms. Most metals' empty p shells aren't projected on, so their neighbours' counts and shares take in part of that weight.", "These states are calculated without spin–orbit coupling, which would split Au 5d and Pt 5d."], "values": {"filled_shells": {"Pt 5d": {"electrons_per_atom": 9.1, "centre_eV": -3.29, "lower_mark_eV": -6.0, "upper_mark_eV": -0.8}, "Cu 3d": {"electrons_per_atom": 9.8, "centre_eV": -2.29, "lower_mark_eV": -4.0, "upper_mark_eV": -1.1}, "Au 5d": {"electrons_per_atom": 9.7, "centre_eV": -4.55, "lower_mark_eV": -6.2, "upper_mark_eV": -1.6}}, "states_at_the_fermi_level_per_eV_per_atom": 0.43, "mean_states_per_eV_per_atom_in_ranges_from_the_fermi_level": {"−1.5 to 0 eV": 1.31, "−0.3 to 0 eV": 0.45, "0 to 0.3 eV": 0.52, "0 to 1.5 eV": 0.36}, "shares_at_the_fermi_level_percent": {"Pt 5d": 71, "Cu 3d": 8, "Au 5d": 4, "the rest": 17}, "states_at_the_fermi_level_per_eV_per_atom_of_its_element": {"Pt 5d": 0.61, "Cu 3d": 0.11, "Au 5d": 0.1}}, "structure": {"origin_choice": 2, "cell": {"a": 5.513, "b": 7.701, "c": 16.46}, "sites": [["Pt", "8a", 0.125, 0.125, 0.125], ["Pt", "16g", 0.125, 0.125, 0.2878], ["Cu", "16g", 0.125, 0.125, 0.4568], ["Au", "8b", 0.125, 0.125, 0.625]], "relaxed_in": "r²SCAN", "starting_structure": "a calculated one from the Alexandria database"}, "ground_state": {"method": "r²SCAN", "program": "our DFT code", "energy_above_hull_meV_per_atom": 37, "magnetic_order": "none"}, "notes_on_the_results": {"notes": ["Within 1.5 eV of the Fermi level the density of states, per eV and atom and averaged over about 0.1 eV, is highest (1.93) at −1.15 eV. Within 1.5 eV of the Fermi level it is lowest (0.29) at +1.15 eV."]}, "run_times": {"this_property": ["Our DFT code, r²SCAN single point with density of states (12 atoms, 8×8×8 k-mesh, 15×15×15 k-mesh for the density of states): 36 s on 16 vCPUs (AMD EPYC)."]}}